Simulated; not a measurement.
{"formula": "SrCa2B18", "space_group": "P4/mmm", "property": "optical response and colour of a metal", "method": {"name": "r²SCAN", "program": "dft", "known_error": "In our tests on 21 metals, its reflectance near 633 nm missed the measured one by 4 percentage points in the median, but by 19 to 28 in copper, TiN and AuAl₂, and in an earlier test by 38 in VN."}, "notes": ["The spectrum is that of independent particles, without local fields or spin–orbit coupling. The free electrons' damping isn't calculated, but taken as 0.1 eV. The transitions between bands are smeared by 0.1 eV, and their lifetimes, which would smooth peaks and dips, are left out.", "A reflectance is a flat surface's at normal incidence, and the colour is that of its mirror reflection in daylight. They and ε are means over polarisations. The film is free-standing and has that mean ε, and the sunlight is AM1.5G. The sphere is far smaller than the wavelength, and a value for a range is a mean over photon energy."], "caution": "Some of these results are doubtful; see the notes after them.", "structure": {"cell": {"a": 4.155, "c": 12.463}, "sites": [["Sr", "1a", 0, 0, 0], ["Ca", "2g", 0, 0, 0.3341], ["B", "2h", 0.5, 0.5, 0.0684], ["B", "2h", 0.5, 0.5, 0.267], ["B", "2h", 0.5, 0.5, 0.4011], ["B", "4o", 0.2022, 0.5, 0.5], ["B", "8t", 0.2025, 0.5, 0.1683]], "relaxed_in": "r²SCAN", "starting_structure": "a guess, made by putting other elements into another crystal's structure, and relaxing or resizing it with learned potentials"}, "values": {"unscreened_plasma_energy_of_free_electrons_eV": null, "polarisation_of_plasmon_and_onset": "none, as they are those of the mean ε", "lowest_plasmon_eV": null, "interband_onset_eV": 2.42, "reflectance_percent": {"450 nm": 35, "550 nm": 30, "633 nm": 28, "650 nm": 28}, "permittivity_at_633_nm": {"ε1": 10, "ε2": 0.13}, "interband_ε2": {"0.5 eV": 0.0, "0.75 eV": 0.0, "1 eV": 0.01, "1.25 eV": 0.02, "1.5 eV": 0.03, "2 eV": 0.15, "3 eV": 6.7, "5 eV": 8.0}, "colour_CIELAB": {"L*": 62, "a*": -2, "b*": -6, "C*": 6}, "sunlight_absorbed_by_an_opaque_piece_percent": 72, "daylight_through_a_10_nm_film_percent": 70, "width_of_hyperbolic_range_eV": 0.0, "absorption_of_a_small_sphere_in_water_um2_per_um3": {"400 to 700 nm": 2.9, "700 to 1350 nm": 0.04}, "mean_interband_ε2_from_800_to_2500_nm": 0.01}, "ground_state": {"method": "r²SCAN", "program": "dft", "energy_above_hull_meV_per_atom": 0, "magnetic_order": "none"}, "notes_on_the_results": {"notes": ["In this method it is a semimetal, whose few free carriers depend on how the Fermi level is smeared. Their plasma energy comes out about 0.6 eV, which is too rough to count as a value, and the plasmon gets none either.", "Up to 8 eV, the mean ε₂ of the transitions between bands has a local peak of 12 at 4.0 eV. It first reaches 1 at 2.42 eV.", "The absorption of a small sphere of it in water has no strong, clear peak between 0.5 and 5 eV, but rises to 34 μm² per μm³ by 5 eV. The sphere's plasmon needs ε₁ near −3.5 and a small ε₂.", "The remaining notes are on the crystal's structure and ground state.", "The ground state's bands, in r²SCAN, touch or overlap only slightly, and that functional can close a real gap."]}, "run_times": {"this_property": ["r²SCAN single point with independent-particle optics (21 atoms, 288 k-points, 130 bands, k·p interpolation between the k-points): 88 s on 4 vCPUs (AMD EPYC)."]}}